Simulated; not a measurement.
{"formula": "PbCeV2O8", "space_group": "I-4m2", "property": "Bader charges", "method": {"name": "r²SCAN, with Bader's analysis of the density", "program": "our DFT code", "known_error": "In our tests on over 100 crystals, our DFT code's and VASP's mean charges of an element differed by 0.01 e in the median, and by about 0.3 e at most, in perchlorates, where our DFT code's match a calculation with all the electrons."}, "notes": ["A Bader charge is not an oxidation state: in a salt it's usually smaller, and in an alloy it also counts how the atoms share the space.", "Our own script averages the atoms' charges, and gives any maximum of the density on a bond between two like atoms of a non-metal or metalloid to those atoms.", "The values leave out spin–orbit coupling.", "The remaining notes are on the crystal's structure and ground state.", "With spin–orbit coupling a gap in r²SCAN is usually too narrow, so it needn't be nearer the real one than the gap without."], "values": {"mean_charges_e": {"Pb": 1.58, "Ce": 2.48, "V": 2.25, "O": -1.07}, "mean_basin_volumes_Å3": {"Pb": 18.4, "Ce": 15.6, "V": 7.6, "O": 15.7}}, "structure": {"cell": {"a": 7.376, "c": 6.433}, "sites": [["Pb", "2a", 0, 0, 0], ["Ce", "2c", 0, 0.5, 0.25], ["V", "2b", 0, 0, 0.5], ["V", "2d", 0, 0.5, 0.75], ["O", "8i", 0.1876, 0, 0.6583], ["O", "8i", 0.3287, 0, 0.0709]], "relaxed_in": "r²SCAN", "starting_structure": "a calculated one, made by putting other elements into a structure from the Materials Project or the Crystallography Open Database and relaxing it with the learned potential PET-OMat"}, "ground_state": {"method": "r²SCAN", "program": "our DFT code", "energy_above_hull_meV_per_atom": 0, "magnetic_order": "none"}, "notes_on_the_results": {"notes": ["The remaining notes are on the crystal's structure and ground state.", "At its size, the gap in r²SCAN is typically 20 to 40% too narrow, by our tests, and can be under half the real one."]}, "run_times": {"this_property": ["Our DFT code, r²SCAN single point with Bader charges (12 atoms, 6×6×6 k-mesh): 59 s on 4 vCPUs (Intel Xeon)."]}}